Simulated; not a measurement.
{"formula": "Sc6MnRu5", "space_group": "Immm", "property": "plasma frequency and Fermi velocity", "method": {"name": "r²SCAN", "program": "The DFT code and BoltzTraP2 26.3.1", "known_error": "In our tests on 28 metals, its plasma frequencies missed the measured ones by 13% in the median and were mostly too high, most of all in the magnets Fe and FeSn, at 1.7 and 2.6 times the measured."}, "notes": ["BoltzTraP2 interpolated the bands from 8266 irreducible k-points. The sums over the Fermi surface are at 300 K, without spin–orbit coupling. The plasma frequency is Drude's, unscreened. All electrons are taken to have one mean free path λ, which isn't calculated. Correlations that make electrons heavier are left out.", "These are the figures of the magnetic order that is given, and can change much with that order.", "The remaining notes are on the crystal's structure and ground state.", "r²SCAN can give a metal moments that are too large, or that the real one lacks, and can choose the wrong order."], "structure": {"cell": {"a": 4.546, "b": 6.458, "c": 13.618}, "sites": [["Sc", "4g", 0, 0.2637, 0], ["Sc", "8l", 0, 0.2427, 0.3281], ["Mn", "2b", 0, 0.5, 0.5], ["Ru", "2c", 0.5, 0.5, 0], ["Ru", "4i", 0, 0, 0.1595], ["Ru", "4j", 0.5, 0, 0.3322]], "relaxed_in": "r²SCAN", "starting_structure": "a calculated one from the Alexandria database"}, "values": {"plasma_frequency_eV": 4.09, "rms_fermi_velocity_1e5_m_per_s": 4.24, "resistivity_times_mean_free_path_1e-16_ohm_m2": 13.4, "lowest_plasma_frequency_eV": 3.68, "highest_plasma_frequency_eV": 4.5, "resistivity_times_mean_free_path_along_best_axis_1e-16_ohm_m2": 11.9, "resistivity_times_mean_free_path_along_worst_axis_1e-16_ohm_m2": 15.5}, "ground_state": {"method": "r²SCAN", "program": "dft", "energy_above_hull_meV_per_atom": 0, "magnetic_order": "antiferromagnetic"}, "notes_on_the_results": {"notes": ["The plasma frequency is 4.50 eV along b, 4.05 along c and 3.68 along a, with a root mean square of 4.09. On their own k-mesh, these sums have 0.59 states per eV and atom at the Fermi level.", "The resistivity times λ is 11.9 × 10⁻¹⁶ Ω m² along b, 13.4 along c and 15.5 along a, with a harmonic mean of 13.4."]}, "run_times": {"this_property": ["r²SCAN single point with band energies, 55 runs (24 atoms, 288 k-points, spin-polarised): from 97 s (bands at 61 k-points) to 4.0 min (bands at 306 k-points) on 16 vCPUs (AMD EPYC), summing to 2.8 h.", "BoltzTraP2, band interpolation and Boltzmann transport, 5 runs (24 atoms, 22 bands): from 6 s (61 irreducible k-points) to 49 s (2,999 irreducible k-points) on 4 vCPUs, summing to 78 s.", "BoltzTraP2, band interpolation and Boltzmann transport (24 atoms, 22 bands, 8,266 irreducible k-points): 2.9 min on 32 vCPUs (AMD EPYC).", "Together these used 46 vCPU-hours."]}}